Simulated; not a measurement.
{"formula": "Li2ZrF6", "space_group": "C2/c", "property": "Seebeck coefficient against doping and temperature", "of": {"carriers": "holes"}, "method": {"name": "Boltzmann equation at a constant relaxation time, on r²SCAN's bands with spin–orbit coupling", "program": "The DFT code and BoltzTraP2 26.3.1", "known_error": "In our only tests with gaps over 1 eV in r²SCAN, on three oxides and TiCoSb, whose gaps reach 2.2 eV, it fell short of all 14 measured coefficients, typically by a third."}, "notes": ["BoltzTraP2 interpolated the bands from 76 k-points that symmetry leaves distinct, and misses further points near the edges by about 1 meV.", "Each mass is that of one parabolic band with as many holes and the same conductivity or Seebeck coefficient.", "The values without an axis are for grains of all orientations side by side. In so low a symmetry the axes are the conductivity's principal ones, which are found anew at each doping and temperature.", "While one sign of carrier conducts, the coefficient depends on how the relaxation time changes with energy, and not on its length. The second set of values has scattering in proportion to the density of states, which in doped crystals missed measurements by more, nearly always falling short, and sometimes had the wrong sign.", "Doping only moves the Fermi level in the static crystal's bands, which is crude at 10²¹ per cm³. Phonon drag and polarons are left out, and whether the crystal can be so doped or so heated isn't calculated.", "The remaining notes are on the crystal's structure and ground state.", "The gap of a halide in r²SCAN is typically 25 to 35% too narrow, by our tests."], "caution": "Some of these results are doubtful; see the notes after them.", "values": {"net_doping_per_cm3": [1e+18, 1e+19, 1e+20, 1e+21], "seebeck_coefficient_microvolt_per_K": {"300 K": [756, 557, 360, 168], "600 K": [828, 629, 431, 235], "900 K": [875, 676, 478, 281]}, "seebeck_coefficient_with_scattering_by_density_of_states_microvolt_per_K": {"300 K": [697, 499, 303, 122], "600 K": [782, 584, 385, 189], "900 K": [833, 635, 436, 240]}, "seebeck_coefficient_by_axis_microvolt_per_K": {"best conducting": {"300 K": [745, 547, 349, 154], "600 K": [802, 603, 405, 205], "900 K": [841, 643, 444, 246]}, "second": {"300 K": [781, 583, 385, 193], "600 K": [859, 661, 463, 267], "900 K": [900, 702, 503, 306]}, "third": {"300 K": [759, 561, 365, 184], "600 K": [863, 664, 467, 273], "900 K": [920, 722, 524, 328]}}, "conductivity_over_relaxation_time_1e18_per_ohm_m_s": {"300 K": [0.0041, 0.041, 0.4, 3.6], "600 K": [0.0023, 0.023, 0.23, 2.1], "900 K": [0.0015, 0.015, 0.15, 1.4]}, "conductivity_over_relaxation_time_by_axis_1e18_per_ohm_m_s": {"best conducting": {"300 K": [0.0078, 0.078, 0.77, 6.7], "600 K": [0.0039, 0.039, 0.38, 3.4], "900 K": [0.0022, 0.022, 0.22, 2.0]}, "second": {"300 K": [0.0031, 0.031, 0.31, 2.9], "600 K": [0.0022, 0.022, 0.22, 2.1], "900 K": [0.0017, 0.017, 0.17, 1.6]}, "third": {"300 K": [0.0013, 0.013, 0.13, 1.1], "600 K": [0.00089, 0.0089, 0.088, 0.84], "900 K": [0.00071, 0.0071, 0.07, 0.69]}}, "fermi_level_below_the_valence_band_top_eV": {"300 K": [-0.17, -0.11, -0.05, 0.02], "600 K": [-0.4, -0.28, -0.16, -0.04], "900 K": [-0.66, -0.48, -0.3, -0.12]}, "conductivity_mass_in_electron_masses": {"300 K": [6.9, 7.0, 7.0, 7.9], "600 K": [12, 12, 12, 13], "900 K": [18, 18, 19, 20]}, "seebeck_mass_in_electron_masses": {"300 K": [7.6, 7.6, 7.6, 7.2], "600 K": [6.7, 6.7, 6.6, 6.4], "900 K": [6.4, 6.4, 6.4, 6.3]}, "highest_power_factor_over_relaxation_time_1e10_W_per_m_K2_s": {"300 K": 10, "600 K": 12, "900 K": 11}, "doping_at_that_power_factor_per_cm3": {"300 K": 9e+20, "600 K": 1e+21, "900 K": 1e+21}, "seebeck_coefficient_at_that_power_factor_microvolt_per_K": {"300 K": 180, "600 K": 235, "900 K": 281}, "gap_of_these_bands_eV": 6.38}, "structure": {"cell": {"a": 10.033, "b": 7.813, "c": 5.101, "beta": 113.93}, "sites": [["Li", "8f", 0.2145, 0.0815, 0.4064], ["Zr", "4e", 0, 0.6823, 0.25], ["F", "8f", 0.1222, 0.4507, 0.1482], ["F", "8f", 0.1276, 0.124, 0.0024], ["F", "8f", 0.1267, 0.2413, 0.5503]], "relaxed_in": "r²SCAN", "starting_structure": "a calculated one from the Materials Project"}, "ground_state": {"method": "r²SCAN", "program": "dft", "energy_above_hull_meV_per_atom": 37, "magnetic_order": "none"}, "notes_on_the_results": {"notes": ["The holes are so heavy that they may hop rather than move in bands, which the calculation assumes.", "The bands have a gap of 6.38 eV, against a gap of 6.38 eV without spin–orbit coupling.", "Within 0.3 eV of their top, the valence bands have maxima at Γ (one valley), at the zone-boundary point k = (1, 0, 0) (one valley, 0.01 eV lower), at a point near k = (0.67, 0, −0.04) (2 valleys, 0.10 eV lower), at the zone-boundary point k = (1, 0, −0.5) (one valley, 0.15 eV lower) and further off at other points. Here k is in the reciprocal axes of the conventional cell. Valleys with a barrier of under 15 meV between them count as one.", "The highest power factor is sought among the dopings of 10¹⁷ to 10²¹ per cm³ that give the coefficient the carriers' own sign, and leave the Fermi level within 0.5 eV of the gap. At 600 and 900 K it is still rising at one of those limits.", "The remaining notes are on the crystal's structure and ground state.", "The crystal lies 37 meV per atom above another structure of this formula, a measured one (COD 8100295) in space group P2_1/c."]}, "run_times": {"this_property": ["r²SCAN+SOC single point with band energies, 2 runs (18 atoms, 60 k-points): 13 s (bands at 42 k-points) and 29 s (bands at 66 k-points) on 16 vCPUs (Intel Xeon).", "BoltzTraP2, band interpolation and Boltzmann transport (18 atoms, 19 bands, 76 irreducible k-points): 9 s on 4 vCPUs (AMD EPYC).", "BoltzTraP2, band interpolation and search for valleys (18 atoms, 19 bands, 76 irreducible k-points): 3 s on 4 vCPUs (AMD EPYC).", "Together these used 12 vCPU-minutes."]}}